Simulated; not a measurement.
{"pair": "Sr–Y", "atomic_numbers": [38, 39], "series": ["Short-range repulsion between Sr and another atom", "Short-range repulsion between Y and another atom"], "about": "The energy of two neutral atoms as they're pushed together, over that of the separate atoms in the same method. It sets how an ion scatters and slows in plasma etching, sputtering and implantation. Each value is that of the lowest electronic state found with the nuclei at rest. A real collision can be too fast to stay in that state, and can eject electrons, and in a solid the neighbours change the last few eV.", "method": "All-electron calculations in PySCF, spin-unrestricted, with scalar relativity (spin-free X2C), Gaussian nuclei, density fitting and no spin–orbit coupling. The basis is Dyall's uncontracted all-electron triple-zeta one, to which we added even-tempered diffuse functions, and d and f functions in its gaps. It has no counterpoise correction. Of the functionals, r²SCAN is the main one, and only ωB97M-V has a term for dispersion.", "search": "At each distance r²SCAN searched the spins and the numbers of filled σ, π, δ and φ orbitals, in the like double-zeta basis, with real orbitals and the symmetry C2v. It moved one electron at a time, tried the neighbouring distances' configurations and orbitals, and tried opposite spins on the two atoms. The other methods ranked up to twelve of its configurations within 2 eV of its lowest, in that basis. Its own lowest few and each of theirs were then run in the triple-zeta basis, where each method gives its lowest. They all start from r²SCAN's orbitals, so they can miss a state that it puts higher or lacks, as where Hartree–Fock would part the two spins further, or slide into another of the same symmetry. No solution's stability was tested, so one may be a saddle point, and too high. For each free atom, up to eight within 2 eV were run in every method. A d-block atom was also run from every high-spin filling of its s and d orbitals, and of their hybrids. Under about 100 eV, Hartree–Fock then made a like search of its own for the pair, and gives the lower of its two results. MP2 and CCSD(T) weren't run on that search's states.", "correlated_methods": "CCSD(T) is unrestricted MP2 in the triple-zeta basis, plus the difference between CCSD(T) and MP2 in the double-zeta one, without its highest empty orbitals. For the pair it's the lowest over the configurations that are lowest in r²SCAN, ωB97M-V or MP2. A run with an amplitude over 0.6 has broken down, and isn't counted, for the pair or for an atom. CCSD(T) also needs the same Hartree–Fock determinant in both bases. So under 100 eV it isn't given where a jump in the difference between their MP2 correlation energies suggests otherwise, as at about 0.2% of points. MP2 and CCSD(T) correlate the outer 21 of the 77 electrons, and are given only at distances where a gap still lies between those and the rest. In MP2 tests of four heavy pairs that freeze shallow shells, that raised the repulsion by up to 4% at 20 to 110 eV, and by up to 16% at a few eV.", "formulas": "ZBL, Kr–C and Molière aren't calculations of this pair. They're the general screened Coulomb formulas that simulators of sputtering and implantation use, with the last two on Firsov's screening length, as in SDTrimSP's manual (Mutzke et al., report IPP 2019-02).", "numerical_checks": "A sample of 89 pairs was searched again, about twice as widely. Atoms with open d shells are the hardest to search, and there is one such atom in 39 of those pairs, and two in 14. Of the sample's 1845 distances, the second search was over 0.05 eV lower at 5 (at worst by 0.08 eV, for Mg–La at 2.2 Å, or 4% of its energy of 2.11 eV), and the first at 4 (at worst by 0.12 eV, for Br–Zr at 2 Å, or 7.1% of its energy of -1.67 eV). At 24 test geometries of 12 pairs, a much finer grid, exact integrals on the same density, and dropping fewer nearly dependent functions each moved r²SCAN's repulsion by at most 0.004 eV, and at most 0.7%.", "lab_check": "This sort of pair hasn't been checked against measurements, which we have only for pairs of noble gases. Pairs of noble gases missed our check against 26 curves of 14 pairs, which were fitted to the scattering of fast beams between 1954 and 1974, and mostly come from one review (Leonas, Sov. Phys. Usp. 15, 266 (1973)). At the middles of those curves, from 0.4 to 78 eV, r²SCAN's closest approach is off by a mean 5.4% (the mark was 5%, the signed mean is +3.7% and the worst 13%), CCSD(T)'s by 5.4% and the ZBL formula's by 9.7%. In its changes between pairs, of a mean 0.61 Å, r²SCAN is off by 21% (the mark was a third), with the right sign in 219 of the 222 over 0.1 Å.", "doubts": ["Some of these results are doubtful; see the notes after them."], "free_atoms_in_r²SCAN": {"Sr": {"spin": 0, "highest_filled_level_eV": -3.58}, "Y": {"spin": 1, "highest_filled_level_eV": -3.2}}, "energies_eV": [{"distance_Å": 0.3, "r²SCAN": 9315.2, "LDA": 9292.0, "PBE0": 9310.7, "ωB97M-V": 9317.0, "Hartree–Fock": 9332.2, "MP2": 9326.1, "CCSD(T)": 9327.8, "ZBL": 9356.4, "Kr–C": 9053.0, "Molière": 9527.7}, {"distance_Å": 0.35, "r²SCAN": 6211.3, "LDA": 6192.7, "PBE0": 6207.3, "ωB97M-V": 6212.8, "Hartree–Fock": 6223.6, "MP2": 6218.2, "CCSD(T)": 6219.8, "ZBL": 6287.6, "Kr–C": 6090.1, "Molière": 6693.9}, {"distance_Å": 0.4, "r²SCAN": 4346.3, "LDA": 4331.1, "PBE0": 4343.4, "ωB97M-V": 4348.0, "Hartree–Fock": 4357.2, "ZBL": 4372.1, "Kr–C": 4228.7, "Molière": 4852.1}, {"distance_Å": 0.45, "r²SCAN": 3181.5, "LDA": 3168.6, "PBE0": 3180.0, "ωB97M-V": 3183.8, "Hartree–Fock": 3194.1, "ZBL": 3124.5, "Kr–C": 3012.0, "Molière": 3596.4}, {"distance_Å": 0.5, "r²SCAN": 2292.7, "LDA": 2283.1, "PBE0": 2291.6, "ωB97M-V": 2294.6, "Hartree–Fock": 2301.6, "ZBL": 2283.2, "Kr–C": 2191.2, "Molière": 2709.8}, {"distance_Å": 0.6, "r²SCAN": 1242.1, "LDA": 1235.4, "PBE0": 1241.8, "ωB97M-V": 1244.0, "Hartree–Fock": 1248.5, "MP2": 1244.4, "CCSD(T)": 1245.8, "ZBL": 1284.5, "Kr–C": 1220.4, "Molière": 1592.8}, {"distance_Å": 0.7, "r²SCAN": 738.7, "LDA": 733.5, "PBE0": 738.8, "ωB97M-V": 740.7, "Hartree–Fock": 745.0, "MP2": 741.1, "CCSD(T)": 742.5, "ZBL": 761.6, "Kr–C": 716.4, "Molière": 966.6}, {"distance_Å": 0.8, "r²SCAN": 469.6, "LDA": 465.5, "PBE0": 469.8, "ωB97M-V": 471.5, "Hartree–Fock": 476.3, "MP2": 472.2, "CCSD(T)": 473.7, "ZBL": 469.4, "Kr–C": 437.2, "Molière": 599.6}, {"distance_Å": 0.9, "r²SCAN": 308.5, "LDA": 304.8, "PBE0": 308.8, "ωB97M-V": 310.4, "Hartree–Fock": 315.5, "MP2": 311.1, "CCSD(T)": 312.6, "ZBL": 298.3, "Kr–C": 274.6, "Molière": 378.1}, {"distance_Å": 1.0, "r²SCAN": 206.3, "LDA": 202.6, "PBE0": 206.4, "ωB97M-V": 207.9, "Hartree–Fock": 213.2, "MP2": 208.0, "CCSD(T)": 209.8, "ZBL": 194.4, "Kr–C": 176.3, "Molière": 241.4}, {"distance_Å": 1.1, "r²SCAN": 139.9, "LDA": 136.6, "PBE0": 140.1, "ωB97M-V": 141.8, "Hartree–Fock": 146.8, "MP2": 141.3, "CCSD(T)": 142.9, "ZBL": 129.4, "Kr–C": 115.1, "Molière": 155.7}, {"distance_Å": 1.2, "r²SCAN": 95.45, "LDA": 92.79, "PBE0": 95.66, "ωB97M-V": 97.08, "Hartree–Fock": 101.9, "MP2": 96.85, "CCSD(T)": 98.13, "ZBL": 87.84, "Kr–C": 76.07, "Molière": 101.2}, {"distance_Å": 1.3, "r²SCAN": 65.47, "LDA": 63.24, "PBE0": 65.59, "ωB97M-V": 66.85, "Hartree–Fock": 71.01, "MP2": 66.75, "CCSD(T)": 67.86, "ZBL": 60.66, "Kr–C": 50.79, "Molière": 66.3}, {"distance_Å": 1.4, "r²SCAN": 45.35, "LDA": 43.43, "PBE0": 45.48, "ωB97M-V": 46.64, "Hartree–Fock": 50.4, "MP2": 46.47, "CCSD(T)": 47.52, "ZBL": 42.57, "Kr–C": 34.18, "Molière": 43.68}, {"distance_Å": 1.5, "r²SCAN": 31.41, "LDA": 29.86, "PBE0": 31.62, "ωB97M-V": 32.8, "Hartree–Fock": 36.1, "MP2": 32.55, "CCSD(T)": 33.53, "ZBL": 30.31, "Kr–C": 23.15, "Molière": 28.93}, {"distance_Å": 1.6, "r²SCAN": 21.76, "LDA": 20.43, "PBE0": 22.0, "ωB97M-V": 23.13, "Hartree–Fock": 26.1, "MP2": 22.85, "CCSD(T)": 23.75, "ZBL": 21.88, "Kr–C": 15.76, "Molière": 19.24}, {"distance_Å": 1.8, "r²SCAN": 10.42, "LDA": 9.482, "PBE0": 10.72, "ωB97M-V": 11.72, "Hartree–Fock": 13.99, "MP2": 11.56, "CCSD(T)": 12.15, "ZBL": 11.8, "Kr–C": 7.401, "Molière": 8.608}, {"distance_Å": 2.0, "r²SCAN": 5.018, "LDA": 4.39, "PBE0": 5.376, "ωB97M-V": 6.208, "Hartree–Fock": 7.694, "MP2": 6.179, "CCSD(T)": 6.542, "ZBL": 6.622, "Kr–C": 3.523, "Molière": 3.9}, {"distance_Å": 2.2, "r²SCAN": 2.506, "LDA": 1.978, "PBE0": 2.821, "ωB97M-V": 3.484, "Hartree–Fock": 4.436, "MP2": 3.762, "CCSD(T)": 3.742, "ZBL": 3.833, "Kr–C": 1.695, "Molière": 1.785}, {"distance_Å": 2.4, "r²SCAN": 1.146, "LDA": 0.772, "PBE0": 1.494, "ωB97M-V": 2.138, "Hartree–Fock": 2.54, "MP2": 2.418, "CCSD(T)": 2.303, "ZBL": 2.272, "Kr–C": 0.822, "Molière": 0.823}, {"distance_Å": 2.6, "r²SCAN": 0.455, "LDA": 0.145, "PBE0": 0.775, "ωB97M-V": 1.281, "Hartree–Fock": 1.379, "MP2": 1.743, "CCSD(T)": 1.33, "ZBL": 1.372, "Kr–C": 0.402, "Molière": 0.383}, {"distance_Å": 2.8, "r²SCAN": -0.082, "LDA": -0.267, "PBE0": 0.209, "ωB97M-V": 0.769, "Hartree–Fock": 0.618, "MP2": 0.771, "CCSD(T)": 0.684, "ZBL": 0.84, "Kr–C": 0.197, "Molière": 0.179}, {"distance_Å": 3.0, "r²SCAN": -0.399, "LDA": -0.503, "PBE0": -0.115, "ωB97M-V": 0.49, "Hartree–Fock": 0.145, "MP2": 0.41, "CCSD(T)": 0.334, "ZBL": 0.52, "Kr–C": 0.098, "Molière": 0.084}], "closest_approach": {"about": "The turning point of a head-on collision with that energy in the centre-of-mass frame, by interpolating each method's energies.", "values": [{"energy_eV": 1, "distance_Å": {"r²SCAN": 2.434, "LDA": 2.35, "PBE0": 2.531, "ωB97M-V": 2.695, "Hartree–Fock": 2.69, "MP2": 2.738, "CCSD(T)": 2.689, "ZBL": 2.729, "Kr–C": 2.346, "Molière": 2.35}, "formulas'_errors_in_%_of_r²SCAN's_distance": {"ZBL": 12.1, "Kr–C": -3.6, "Molière": -3.5}, "of_the_methods_but_Hartree–Fock": {"spread_in_%_of_r²SCAN's_distance": 15.9, "against_ZBL": "they disagree on the sign"}}, {"energy_eV": 3, "distance_Å": {"r²SCAN": 2.149, "LDA": 2.097, "PBE0": 2.181, "ωB97M-V": 2.259, "Hartree–Fock": 2.342, "MP2": 2.297, "CCSD(T)": 2.291, "ZBL": 2.293, "Kr–C": 2.044, "Molière": 2.067}, "formulas'_errors_in_%_of_r²SCAN's_distance": {"ZBL": 6.7, "Kr–C": -4.9, "Molière": -3.8}, "of_the_methods_but_Hartree–Fock": {"spread_in_%_of_r²SCAN's_distance": 9.3, "against_ZBL": "they disagree on the sign"}}, {"energy_eV": 10, "distance_Å": {"r²SCAN": 1.811, "LDA": 1.786, "PBE0": 1.82, "ωB97M-V": 1.849, "Hartree–Fock": 1.911, "MP2": 1.844, "CCSD(T)": 1.861, "ZBL": 1.856, "Kr–C": 1.72, "Molière": 1.762}, "formulas'_errors_in_%_of_r²SCAN's_distance": {"ZBL": 2.5, "Kr–C": -5.1, "Molière": -2.7}, "of_the_methods_but_Hartree–Fock": {"spread_in_%_of_r²SCAN's_distance": 4.1, "against_ZBL": "they disagree on the sign"}}, {"energy_eV": 30, "distance_Å": {"r²SCAN": 1.513, "LDA": 1.499, "PBE0": 1.515, "ωB97M-V": 1.526, "Hartree–Fock": 1.557, "MP2": 1.523, "CCSD(T)": 1.532, "ZBL": 1.503, "Kr–C": 1.433, "Molière": 1.491}, "formulas'_errors_in_%_of_r²SCAN's_distance": {"ZBL": -0.6, "Kr–C": -5.2, "Molière": -1.4}, "of_the_methods_but_Hartree–Fock": {"spread_in_%_of_r²SCAN's_distance": 2.2, "against_ZBL": "they disagree on the sign"}}, {"energy_eV": 100, "distance_Å": {"r²SCAN": 1.188, "LDA": 1.181, "PBE0": 1.188, "ωB97M-V": 1.192, "Hartree–Fock": 1.205, "MP2": 1.191, "CCSD(T)": 1.195, "ZBL": 1.166, "Kr–C": 1.134, "Molière": 1.203}, "formulas'_errors_in_%_of_r²SCAN's_distance": {"ZBL": -1.8, "Kr–C": -4.6, "Molière": 1.3}, "of_the_methods_but_Hartree–Fock": {"spread_in_%_of_r²SCAN's_distance": 1.2, "against_ZBL": "all stop the atoms farther apart"}}, {"energy_eV": 300, "distance_Å": {"r²SCAN": 0.907, "LDA": 0.904, "PBE0": 0.907, "ωB97M-V": 0.908, "Hartree–Fock": 0.913, "MP2": 0.909, "CCSD(T)": 0.91, "ZBL": 0.899, "Kr–C": 0.881, "Molière": 0.951}, "formulas'_errors_in_%_of_r²SCAN's_distance": {"ZBL": -0.9, "Kr–C": -2.9, "Molière": 4.9}, "of_the_methods_but_Hartree–Fock": {"spread_in_%_of_r²SCAN's_distance": 0.7, "against_ZBL": "all stop the atoms farther apart"}}, {"energy_eV": 1000, "distance_Å": {"r²SCAN": 0.64, "LDA": 0.639, "PBE0": 0.64, "ωB97M-V": 0.64, "Hartree–Fock": 0.641, "MP2": 0.641, "CCSD(T)": 0.641, "ZBL": 0.647, "Kr–C": 0.636, "Molière": 0.693}, "formulas'_errors_in_%_of_r²SCAN's_distance": {"ZBL": 1.1, "Kr–C": -0.5, "Molière": 8.3}, "of_the_methods_but_Hartree–Fock": {"spread_in_%_of_r²SCAN's_distance": 0.4, "against_ZBL": "all stop the atoms closer together"}}, {"energy_eV": 3000, "distance_Å": {"r²SCAN": 0.4591, "LDA": 0.4585, "PBE0": 0.459, "ωB97M-V": 0.4592, "Hartree–Fock": 0.4597, "ZBL": 0.4563, "Kr–C": 0.4506, "Molière": 0.4817}, "formulas'_errors_in_%_of_r²SCAN's_distance": {"ZBL": -0.6, "Kr–C": -1.9, "Molière": 4.9}, "of_the_methods_but_Hartree–Fock": {"spread_in_%_of_r²SCAN's_distance": 0.2, "against_ZBL": "all stop the atoms farther apart"}}]}, "momentum_transfer_cross_section": {"about": "The classical scattering integral of 1 − cos θ over the impact area, at that energy in the centre-of-mass frame, by our own quadrature. A calculated curve counts only where it's positive, so the pair's attraction is left out. The nuclear stopping is the energy that the moving atom loses to one at rest, integrated over the impact area, and so is that area times half its loss in a head-on collision. It's for the elements' mean masses, and leaves out electronic stopping.", "values": [{"energy_eV": 100, "area_Å²": {"r²SCAN": 5.16, "LDA": 5.1, "PBE0": 5.16, "ωB97M-V": 5.19, "Hartree–Fock": 5.34, "MP2": 5.18, "CCSD(T)": 5.23, "ZBL": 4.97, "Kr–C": 4.66, "Molière": 5.18}, "formulas'_errors_in_%_of_r²SCAN's_area": {"ZBL": -3.7, "Kr–C": -9.7, "Molière": 0.3}, "nuclear_stopping": {"Sr on Y": {"energy_in_the_laboratory_eV": 199, "eV_Å²": {"r²SCAN": 513.0, "ZBL": 494.0}}, "Y on Sr": {"energy_in_the_laboratory_eV": 201, "eV_Å²": {"r²SCAN": 520.0, "ZBL": 501.0}}}}, {"energy_eV": 300, "area_Å²": {"r²SCAN": 3.13, "LDA": 3.11, "PBE0": 3.13, "ωB97M-V": 3.14, "Hartree–Fock": 3.18, "MP2": 3.14, "CCSD(T)": 3.15, "ZBL": 3.03, "Kr–C": 2.9, "Molière": 3.34}, "formulas'_errors_in_%_of_r²SCAN's_area": {"ZBL": -3.4, "Kr–C": -7.4, "Molière": 6.7}, "nuclear_stopping": {"Sr on Y": {"energy_in_the_laboratory_eV": 596, "eV_Å²": {"r²SCAN": 933.0, "ZBL": 902.0}}, "Y on Sr": {"energy_in_the_laboratory_eV": 604, "eV_Å²": {"r²SCAN": 947.0, "ZBL": 915.0}}}}, {"energy_eV": 1000, "area_Å²": {"r²SCAN": 1.62, "LDA": 1.61, "PBE0": 1.62, "ωB97M-V": 1.62, "Hartree–Fock": 1.63, "MP2": 1.62, "CCSD(T)": 1.62, "ZBL": 1.63, "Kr–C": 1.57, "Molière": 1.87}, "formulas'_errors_in_%_of_r²SCAN's_area": {"ZBL": 0.7, "Kr–C": -2.7, "Molière": 15.3}, "nuclear_stopping": {"Sr on Y": {"energy_in_the_laboratory_eV": 1986, "eV_Å²": {"r²SCAN": 1610.0, "ZBL": 1620.0}}, "Y on Sr": {"energy_in_the_laboratory_eV": 2015, "eV_Å²": {"r²SCAN": 1630.0, "ZBL": 1640.0}}}}, {"energy_eV": 3000, "area_Å²": {"r²SCAN": 0.84, "LDA": 0.838, "PBE0": 0.84, "ωB97M-V": 0.84, "Hartree–Fock": 0.842, "ZBL": 0.846, "Kr–C": 0.823, "Molière": 0.964}, "formulas'_errors_in_%_of_r²SCAN's_area": {"ZBL": 0.7, "Kr–C": -2.1, "Molière": 14.7}, "nuclear_stopping": {"Sr on Y": {"energy_in_the_laboratory_eV": 5957, "eV_Å²": {"r²SCAN": 2500.0, "ZBL": 2520.0}}, "Y on Sr": {"energy_in_the_laboratory_eV": 6044, "eV_Å²": {"r²SCAN": 2540.0, "ZBL": 2560.0}}}}]}, "electronic_states": {"about": "In r²SCAN. The screening is the energy as a share of the bare nuclei's repulsion. The spin is the excess of electrons with one spin over those with the other, or 2S. Where S² is well over S(S + 1), the determinant mixes several spin states, and its spin needn't be the true ground state's. Other methods' spins are given where their lowest configuration's differs. A dipole is positive if the second atom's end is. The next configuration's energy is over the lowest's, and is given only where one that was run lies within 1 eV. It has to differ in its numbers of σ, π, δ or φ electrons, or of doubly filled orbitals.", "values": [{"distance_Å": 0.3, "screening": 0.131, "electrons": "30 σ, 34 π, 12 δ, 1 φ", "spin": 3, "S²": 3.76, "highest_filled_level_eV": -4.11, "dipole_D": -0.39, "starts_tried": 13}, {"distance_Å": 0.35, "screening": 0.102, "electrons": "29 σ, 36 π, 12 δ", "spin": 1, "S²": 0.76, "highest_filled_level_eV": -3.8, "dipole_D": -0.22, "starts_tried": 8}, {"distance_Å": 0.4, "screening": 0.0815, "electrons": "29 σ, 36 π, 12 δ", "spin": 1, "S²": 0.76, "highest_filled_level_eV": -4.11, "dipole_D": -0.26, "starts_tried": 8}, {"distance_Å": 0.45, "screening": 0.0671, "electrons": "29 σ, 36 π, 12 δ", "spin": 1, "S²": 0.75, "highest_filled_level_eV": -4.7, "dipole_D": -0.39, "starts_tried": 10}, {"distance_Å": 0.5, "screening": 0.0537, "electrons": "31 σ, 34 π, 12 δ", "spin": 3, "S²": 3.75, "highest_filled_level_eV": -4.79, "dipole_D": -0.23, "starts_tried": 12}, {"distance_Å": 0.6, "screening": 0.0349, "electrons": "31 σ, 34 π, 12 δ", "spin": 3, "S²": 3.75, "highest_filled_level_eV": -4.15, "dipole_D": -0.3, "spin_in_other_methods": {"LDA": 1}, "next_configuration_eV": 0.41, "starts_tried": 15}, {"distance_Å": 0.7, "screening": 0.0242, "electrons": "31 σ, 34 π, 12 δ", "spin": 3, "S²": 3.76, "highest_filled_level_eV": -3.97, "dipole_D": -0.35, "spin_in_other_methods": {"LDA": 1}, "next_configuration_eV": 0.28, "starts_tried": 14}, {"distance_Å": 0.8, "screening": 0.0176, "electrons": "31 σ, 34 π, 12 δ", "spin": 3, "S²": 3.76, "highest_filled_level_eV": -4.11, "dipole_D": -0.34, "next_configuration_eV": 0.68, "starts_tried": 12}, {"distance_Å": 0.9, "screening": 0.013, "electrons": "31 σ, 34 π, 12 δ", "spin": 3, "S²": 3.76, "highest_filled_level_eV": -4.19, "dipole_D": -0.24, "next_configuration_eV": 0.72, "starts_tried": 14}, {"distance_Å": 1.0, "screening": 0.00966, "electrons": "31 σ, 34 π, 12 δ", "spin": 3, "S²": 3.76, "highest_filled_level_eV": -4.07, "dipole_D": -0.1, "spin_in_other_methods": {"LDA": 1, "MP2": 1, "CCSD(T)": 1}, "next_configuration_eV": 0.11, "starts_tried": 20}, {"distance_Å": 1.1, "screening": 0.00721, "electrons": "33 σ, 32 π, 12 δ", "spin": 1, "S²": 0.77, "highest_filled_level_eV": -4.0, "dipole_D": -0.28, "spin_in_other_methods": {"Hartree–Fock": 5}, "next_configuration_eV": 0.3, "starts_tried": 22}, {"distance_Å": 1.2, "screening": 0.00537, "electrons": "34 σ, 32 π, 11 δ", "spin": 1, "S²": 0.75, "highest_filled_level_eV": -3.47, "dipole_D": -0.17, "spin_in_other_methods": {"Hartree–Fock": 3}, "next_configuration_eV": 0.25, "starts_tried": 20}, {"distance_Å": 1.3, "screening": 0.00399, "electrons": "34 σ, 33 π, 10 δ", "spin": 3, "S²": 3.76, "highest_filled_level_eV": -3.4, "dipole_D": -0.09, "next_configuration_eV": 0.36, "starts_tried": 20}, {"distance_Å": 1.4, "screening": 0.00298, "electrons": "34 σ, 33 π, 10 δ", "spin": 3, "S²": 3.76, "highest_filled_level_eV": -3.22, "dipole_D": -0.17, "next_configuration_eV": 0.09, "starts_tried": 20}, {"distance_Å": 1.5, "screening": 0.00221, "electrons": "34 σ, 34 π, 9 δ", "spin": 3, "S²": 3.76, "highest_filled_level_eV": -3.17, "dipole_D": -0.3, "next_configuration_eV": 0.29, "starts_tried": 21}, {"distance_Å": 1.6, "screening": 0.00163, "electrons": "34 σ, 34 π, 9 δ", "spin": 3, "S²": 3.76, "highest_filled_level_eV": -2.96, "dipole_D": -0.51, "next_configuration_eV": 0.57, "starts_tried": 16}, {"distance_Å": 1.8, "screening": 0.000879, "electrons": "34 σ, 34 π, 9 δ", "spin": 3, "S²": 3.77, "highest_filled_level_eV": -2.43, "dipole_D": -0.95, "next_configuration_eV": 0.76, "starts_tried": 16}, {"distance_Å": 2.0, "screening": 0.00047, "electrons": "34 σ, 34 π, 9 δ", "spin": 3, "S²": 3.78, "highest_filled_level_eV": -2.26, "dipole_D": -1.34, "spin_in_other_methods": {"ωB97M-V": 1, "MP2": 1}, "next_configuration_eV": 0.32, "starts_tried": 19}, {"distance_Å": 2.2, "screening": 0.000258, "electrons": "35 σ, 34 π, 8 δ", "spin": 3, "S²": 3.77, "highest_filled_level_eV": -2.56, "dipole_D": -2.9, "spin_in_other_methods": {"LDA": 1, "ωB97M-V": 1, "Hartree–Fock": 1}, "next_configuration_eV": 0.01, "starts_tried": 18}, {"distance_Å": 2.4, "screening": 0.000129, "electrons": "35 σ, 34 π, 8 δ", "spin": 3, "S²": 3.79, "highest_filled_level_eV": -2.57, "dipole_D": -3.1, "spin_in_other_methods": {"Hartree–Fock": 1, "MP2": 1}, "next_configuration_eV": 0.16, "starts_tried": 19}, {"distance_Å": 2.6, "screening": 5.54e-05, "electrons": "35 σ, 34 π, 8 δ", "spin": 3, "S²": 3.96, "highest_filled_level_eV": -2.82, "dipole_D": -3.18, "spin_in_other_methods": {"Hartree–Fock": 1}, "next_configuration_eV": 0.21, "starts_tried": 17}, {"distance_Å": 2.8, "screening": -1.08e-05, "electrons": "35 σ, 34 π, 8 δ", "spin": 1, "S²": 1.91, "highest_filled_level_eV": -2.98, "dipole_D": 0.68, "spin_in_other_methods": {"LDA": 3, "ωB97M-V": 3, "MP2": 3, "CCSD(T)": 3}, "next_configuration_eV": 0.42, "starts_tried": 16}, {"distance_Å": 3.0, "screening": -5.6e-05, "electrons": "35 σ, 34 π, 8 δ", "spin": 1, "S²": 1.94, "highest_filled_level_eV": -3.07, "dipole_D": 0.16, "spin_in_other_methods": {"LDA": 3, "ωB97M-V": 3, "MP2": 3, "CCSD(T)": 3}, "next_configuration_eV": 0.53, "starts_tried": 17}]}, "convergence_with_the_basis": [{"distance_Å": 0.45, "r²SCAN_eV": {"double_zeta": 3201.8, "triple_zeta": 3181.5, "quadruple_zeta": 3178.9}, "triple_over_quadruple_in_%": 0.1}, {"distance_Å": 0.9, "r²SCAN_eV": {"double_zeta": 309.5, "triple_zeta": 308.5, "quadruple_zeta": 307.5}, "triple_over_quadruple_in_%": 0.3}, {"distance_Å": 1.5, "r²SCAN_eV": {"double_zeta": 31.62, "triple_zeta": 31.41, "quadruple_zeta": 31.23}, "triple_over_quadruple_in_%": 0.6}, {"distance_Å": 2.2, "r²SCAN_eV": {"double_zeta": 2.524, "triple_zeta": 2.506, "quadruple_zeta": 2.486}, "triple_over_quadruple_in_%": 0.8}], "against_VASP": {"about": "How close VASP's PAW files can come. These are other runs than those above: r²SCAN without spin and with Fermi smearing of 0.3 eV, for the pair and its atoms, so that both codes treat spin and occupations alike. The values are free energies. VASP had its PBE-made files, a cubic box of 11 Å and the stated cutoff. Its error is against PySCF with all electrons, and includes those of its frozen cores, its overlapping spheres, its cutoff and its box, and that of PySCF's basis. The box's reached 3.5% in tests with Cs, at 3 eV. VASP's error is given as a percentage only where the all-electron repulsion is over 3 eV. A null is a run that didn't converge or finish, as VASP's may not where its spheres overlap far.", "values": [{"distance_Å": 1.0, "all_electrons_eV": 206.1, "VASP_eV": {"Sr_sv and Y_sv at 400 eV": 119.2, "Sr_sv_GW and Y_sv_GW at 900 eV": 203.2}, "error_in_%": {"Sr_sv and Y_sv at 400 eV": -42.2, "Sr_sv_GW and Y_sv_GW at 900 eV": -1.4}}, {"distance_Å": 1.1, "all_electrons_eV": 139.8, "VASP_eV": {"Sr_sv and Y_sv at 400 eV": 63.43, "Sr_sv_GW and Y_sv_GW at 900 eV": 141.4}, "error_in_%": {"Sr_sv and Y_sv at 400 eV": -54.6, "Sr_sv_GW and Y_sv_GW at 900 eV": 1.1}}, {"distance_Å": 1.2, "all_electrons_eV": 95.34, "VASP_eV": {"Sr_sv and Y_sv at 400 eV": 44.73, "Sr_sv_GW and Y_sv_GW at 900 eV": 97.95}, "error_in_%": {"Sr_sv and Y_sv at 400 eV": -53.1, "Sr_sv_GW and Y_sv_GW at 900 eV": 2.7}}, {"distance_Å": 1.3, "all_electrons_eV": 65.42, "VASP_eV": {"Sr_sv and Y_sv at 400 eV": 52.91, "Sr_sv_GW and Y_sv_GW at 900 eV": 67.66}, "error_in_%": {"Sr_sv and Y_sv at 400 eV": -19.1, "Sr_sv_GW and Y_sv_GW at 900 eV": 3.4}}, {"distance_Å": 1.4, "all_electrons_eV": 45.3, "VASP_eV": {"Sr_sv and Y_sv at 400 eV": 50.77, "Sr_sv_GW and Y_sv_GW at 900 eV": 46.68}, "error_in_%": {"Sr_sv and Y_sv at 400 eV": 12.1, "Sr_sv_GW and Y_sv_GW at 900 eV": 3.1}}, {"distance_Å": 1.5, "all_electrons_eV": 31.54, "VASP_eV": {"Sr_sv and Y_sv at 400 eV": 37.01, "Sr_sv_GW and Y_sv_GW at 900 eV": 32.15}, "error_in_%": {"Sr_sv and Y_sv at 400 eV": 17.4, "Sr_sv_GW and Y_sv_GW at 900 eV": 1.9}}, {"distance_Å": 1.6, "all_electrons_eV": 22.01, "VASP_eV": {"Sr_sv and Y_sv at 400 eV": 25.45, "Sr_sv_GW and Y_sv_GW at 900 eV": 22.16}, "error_in_%": {"Sr_sv and Y_sv at 400 eV": 15.6, "Sr_sv_GW and Y_sv_GW at 900 eV": 0.7}}, {"distance_Å": 1.8, "all_electrons_eV": 10.69, "VASP_eV": {"Sr_sv and Y_sv at 400 eV": 11.49, "Sr_sv_GW and Y_sv_GW at 900 eV": 10.63}, "error_in_%": {"Sr_sv and Y_sv at 400 eV": 7.5, "Sr_sv_GW and Y_sv_GW at 900 eV": -0.5}}, {"distance_Å": 2.0, "all_electrons_eV": 5.112, "VASP_eV": {"Sr_sv and Y_sv at 400 eV": 5.279, "Sr_sv_GW and Y_sv_GW at 900 eV": 5.085}, "error_in_%": {"Sr_sv and Y_sv at 400 eV": 3.3, "Sr_sv_GW and Y_sv_GW at 900 eV": -0.5}}, {"distance_Å": 2.2, "all_electrons_eV": 2.425, "VASP_eV": {"Sr_sv and Y_sv at 400 eV": 2.478, "Sr_sv_GW and Y_sv_GW at 900 eV": 2.408}}]}, "notes_on_the_results": {"doubts": ["At 2, 2.2, 2.4, 2.6, 2.8 Å a coupled-cluster amplitude is over 0.25, so one determinant describes the pair poorly, and MP2 and CCSD(T) are less sure there."]}, "run_times": ["a free atom's levels in PySCF, in r²SCAN and then Hartree–Fock, to choose its frozen core, 2 runs (1 atoms): 3 to 4 s each on 16 vCPUs (AMD EPYC).", "all-electron runs of a free atom in PySCF: a search of its configurations in r²SCAN, and then LDA, PBE0, ωB97M-V, Hartree–Fock, MP2 and CCSD(T), 2 runs (1 atoms): 34 to 101 s each on 16 vCPUs (AMD EPYC).", "all-electron runs of the pair at each distance in PySCF: a search of its configurations in r²SCAN, and then LDA, PBE0, ωB97M-V, Hartree–Fock, MP2 and CCSD(T) (2 atoms): 8,859 s on 32 vCPUs (Intel Xeon).", "a search of the pair's configurations, in all-electron Hartree–Fock in PySCF (2 atoms): 6,932 s on 16 vCPUs (AMD EPYC).", "all-electron runs of a free atom in PySCF, from each high-spin filling of its s and d orbitals: r²SCAN, LDA, PBE0, ωB97M-V, Hartree–Fock, MP2 and CCSD(T) (1 atoms): 120 s on 16 vCPUs (AMD EPYC).", "all-electron r²SCAN single points without spin in PySCF, of the pair and its atoms (2 atoms): 153 s on 16 vCPUs (AMD EPYC)."]}